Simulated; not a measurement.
{"formula": "YNiSi", "space_group": "Pnma", "property": "electric field gradients and quadrupole couplings", "method": {"name": "r²SCAN", "program": "our DFT code", "known_error": "In our tests on 74 crystals, 83 quadrupole couplings of various elements lay typically 10% from the measured ones, and within 25% four times in five, though small ones can be far off."}, "notes": ["The gradients are for atoms at rest. Vzz is the tensor's principal value of largest size. A coupling is the size of eQVzz/h, for the isotope's tabulated quadrupole moment Q (Stone, IAEA, INDC(NDS)-0833, 2021).", "The gradient at Ni is less sure than the known error says. In our repeats of gradients over 0.3 × 10²¹ V/m² that passed our other checks, our DFT code's and VASP's sizes differed by over a quarter at 17 of 48 sites of Ni and 12 of 44 of Ir, against 4% of all others.", "The remaining notes are on the crystal's structure and ground state.", "A real form can lie above another if it is made at high pressure or temperature. DFT can also misrank two forms, as r²SCAN puts rutile above anatase, and hcp Co above bcc."], "caution": "Some of these results are doubtful; see the notes after them.", "values": {"sites": {"Y": {"Vzz_1e21_V_per_m2": 2.51, "asymmetry": 0.58}, "Ni": {"Vzz_1e21_V_per_m2": -2.77, "asymmetry": 0.85, "Vzz_axis": "along b", "isotope": "61Ni", "quadrupole_coupling_size_MHz": 10.9, "highest_NQR_line_MHz": 6.04}, "Si": {"Vzz_1e21_V_per_m2": 2.27, "asymmetry": 0.31}}}, "structure": {"cell": {"a": 6.875, "b": 4.14, "c": 7.15}, "sites": [["Y", "4c", 0.0087, 0.25, 0.2022], ["Ni", "4c", 0.3146, 0.25, 0.9191], ["Si", "4c", 0.1917, 0.25, 0.5881]], "relaxed_in": "r²SCAN", "starting_structure": "a calculated one from the Materials Project"}, "ground_state": {"method": "r²SCAN", "program": "our DFT code", "energy_above_hull_meV_per_atom": 9, "magnetic_order": "none"}, "notes_on_the_results": {"notes": ["By Löwdin's projections, Ni's d orbitals hold 8.85 electrons, and dxy + dx²−y² − (dxz + dyz)/2 − dz² is −0.02, with z along the axis of Vzz. These counts move charge from anions to cations, so they compare only between sites with like neighbours, and to about 0.03 electron. A positive imbalance makes Vzz more positive, but uneven p orbitals, which aren't counted, often outweigh it.", "At Y and Si, a coarser mesh of k-points may change the gradient by up to a quarter, or by 0.04 × 10²¹ V/m² where it is small.", "Where the asymmetry is near 1, Vzz's sign and axis say little.", "The remaining notes are on the crystal's structure and ground state.", "The crystal lies 9 meV per atom above another structure of this formula, one built by analogy with a form of CeNiSi, in space group I4_1md."]}, "run_times": {"this_property": ["Our DFT code, r²SCAN single point with electric field gradients, 2 runs (12 atoms): 6 s (450 k-points) and 12 s (924 k-points) on 16 vCPUs (AMD EPYC).", "Our DFT code, r²SCAN single point (12 atoms, 450 k-points): 35 s on 16 vCPUs (Intel Xeon).", "Together these used 14 vCPU-minutes."]}}